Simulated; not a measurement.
{"formula": "Hf2Rh3Ga", "space_group": "P-3m1", "property": "Bader charges", "method": {"name": "r²SCAN, with Bader's analysis of the density", "program": "our DFT code", "known_error": "In our tests on over 100 crystals, our DFT code's and VASP's mean charges of an element differed by 0.01 e in the median, and by about 0.3 e at most, in perchlorates, where our DFT code's match a calculation with all the electrons."}, "notes": ["Sites are numbered by element in the order of the structure's list, and are given only where an element's atoms differ by 0.05 e or more.", "A Bader charge is not an oxidation state: in a salt it's usually smaller, and in an alloy it also counts how the atoms share the space.", "Our own script averages the atoms' charges, and gives any maximum of the density on a bond between two like atoms of a non-metal or metalloid to those atoms.", "Electrons between the atoms, as in an electride, count as an atom's unless the density has a maximum there.", "The values leave out spin–orbit coupling."], "values": {"mean_charges_e": {"Hf": 1.72, "Rh": -1.23, "Ga": 0.25}, "charges_of_unlike_sites_e": {"Rh1": -1.24, "Rh2": -1.05, "Rh3": -1.41}, "mean_basin_volumes_Å3": {"Hf": 12.5, "Rh": 19.3, "Ga": 13.5}}, "structure": {"cell": {"a": 4.49, "c": 11.041}, "sites": [["Hf", "1a", 0, 0, 0], ["Hf", "1b", 0, 0, 0.5], ["Hf", "2d", "1/3", "2/3", 0.1802], ["Rh", "2c", 0, 0, 0.2514], ["Rh", "2d", "1/3", "2/3", 0.422], ["Rh", "2d", "1/3", "2/3", 0.9165], ["Ga", "2d", "1/3", "2/3", 0.6633]], "relaxed_in": "r²SCAN", "starting_structure": "a calculated one from the Alexandria database"}, "ground_state": {"method": "r²SCAN", "program": "our DFT code", "energy_above_hull_meV_per_atom": 66, "magnetic_order": "none"}, "run_times": {"this_property": ["Our DFT code, r²SCAN single point with Bader charges (12 atoms, 605 k-points): 64 s on 4 vCPUs (Intel Xeon)."]}}